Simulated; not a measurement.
{"molecule": "ScCl3(PMe3)", "what": "The cross section and rate for the ionisation of trichloro(trimethylphosphine)scandium by electrons, with its polarisability, in the gas", "formula": "C3H9Cl3PSc", "ligands": {"PMe3": "trimethylphosphine"}, "about": "Each species is calculated as one molecule in vacuum, in its lowest form found. Molecules are chosen to fill series, and some have never been made.", "series": ["The ions of MCl3(PMe3), in the gas", "The ions of ScCl3L (L neutral), in the gas"], "method": {"structure": "The lowest form found of the neutral, a singlet, from starts that the learned potential OrbMol-v2 proposed. It was relaxed in ωB97X-D3(BJ), in PySCF.", "cross_section": "The binary-encounter-Bethe (BEB) model of Kim and Rudd (Phys. Rev. A 50, 3954), a formula with no fitted constant, on the binding and kinetic energies of Hartree–Fock orbitals from PySCF 2.15.1. Those are in def2-TZVP. The level with the largest share (95%) of the orbital that ωB97X-D3(BJ)'s ion lacks is moved to ωB97M-V's vertical ionisation energy, as is any that lies above that, and the others keep Hartree–Fock's energies, which are often too deep. The rates depend strongly on those levels, so they're rougher than the peak. It's the total over all the ions that a collision gives, but leaves out excitation followed by autoionisation. Orbitals of like energies are listed together. Atoms beyond Ne have that basis uncontracted, and SBKJC core potentials, after Huo and Kim (Chem. Phys. Lett. 319, 576). Ionisation from those cores is left out.", "on_G₀W₀'s_levels": "The same sum, on ωB97X-D3(BJ)'s orbitals in that basis, with their binding energies from PySCF's G₀W₀ (density-fitted, by analytic continuation), and with no level moved. Each estimates a band of the photoelectron spectrum, without spin–orbit coupling, though beyond about 20 eV a real band often breaks up into satellites. Levels that DFT puts deeper than 40 eV only keep DFT's energies, and are marked so. A level's make-up is Löwdin's, in the free atoms' orbitals.", "dipole_and_polarisability": "ωB97M-V without its VV10 term, in PySCF, with all electrons in x2c-TZVPPall and diffuse functions. The polarisability is the electronic part alone, from the dipole in small static fields."}, "checks_against_measurements": ["On 1 measured peak cross section of a transition metal's compound, BEB on Hartree–Fock's levels is off by 0.30 Å² (2.0%), but that is too few to judge. BEB on G₀W₀'s levels is off by 9.7%.", "The rates, and the cross sections away from the peak, aren't checked.", "On 23 measured first photoelectron bands of transition metals' compounds (mostly closed shells), G₀W₀ is off by a mean of 0.25 eV (2.6%) and at most 0.7 eV, which passes the limit of 5% that was set beforehand. Their deeper levels aren't checked.", "On 16 measured polarisabilities (of hydrides, halides, three metallocenes and OsO4), ωB97M-V is off by a mean of 0.31 Å³ (3.6%), which passes the limit of 6% that was set beforehand, as do its trends. It had no case like this one, so this counts as unchecked."], "vertical_ionisation_energy_eV": {"ωB97M-V": 10.1, "PBE0-D3(BJ)": 9.78, "r²SCAN-D4": 9.54, "B2GP-PLYP-D3(BJ)": 10.05}, "Hartree–Fock_orbitals_[binding_eV,kinetic_eV,electrons]": [[11.1, 25.2, 2, "moved to the ionisation energy"], [11.7, 23.1, 2], [12.3, 22.2, 10], [12.9, 26.9, 4], [13.6, 23.2, 2], [13.8, 29.0, 4], [15.6, 27.7, 2], [16.1, 26.3, 4], [16.9, 24.1, 4], [17.4, 22.5, 2], [20.7, 22.5, 2], [26.6, 33.6, 4], [28.3, 15.7, 6], [29.2, 24.2, 2], [45.2, 56.8, 6], [72.9, 32.6, 2], [306.4, 435.9, 6]], "BEB_cross_section_Å²": {"12 eV": 0.315, "15 eV": 2.95, "20 eV": 8.58, "30 eV": 16.4, "50 eV": 22.6, "70 eV": 23.8, "100 eV": 23.0, "200 eV": 17.9, "500 eV": 10.4, "1000 eV": 6.24}, "its_peak": {"eV": 72, "Å²": 23.8}, "BEB_rate_coefficient_for_Maxwellian_electrons_m³_per_s": {"kT = 2 eV": {"value": 4.1e-16, "with_the_methods'_highest_and_lowest_ionisation_energies": [4.1e-16, 4.6e-16]}, "kT = 3 eV": {"value": 4e-15, "with_the_methods'_highest_and_lowest_ionisation_energies": [4e-15, 4.2e-15]}, "kT = 5 eV": {"value": 2.9e-14, "with_the_methods'_highest_and_lowest_ionisation_energies": [2.9e-14, 3e-14]}, "kT = 10 eV": {"value": 1.6e-13, "with_the_methods'_highest_and_lowest_ionisation_energies": [1.6e-13, 1.6e-13]}}, "on_G₀W₀'s_levels": {"G₀W₀_levels_[binding_eV,kinetic_eV,electrons,make-up]": [[10.3, 27.0, 2, "37% P 3p, 24% Cl 3p"], [10.9, 23.5, 2, "100% Cl 3p"], [11.5, 23.0, 10, "88% Cl 3p"], [11.9, 28.3, 4, "86% Cl 3p"], [12.6, 23.8, 2, "84% Cl 3p"], [13.0, 29.7, 4, "61% C 2p"], [14.7, 28.3, 2, "59% C 2p, 38% H 1s"], [15.2, 26.8, 4, "60% C 2p, 35% H 1s"], [15.9, 24.3, 4, "58% C 2p, 29% H 1s"], [16.2, 22.6, 2, "56% C 2p, 28% H 1s"], [18.8, 23.6, 2, "38% C 2p, 26% P 3s"], [23.5, 34.5, 4, "52% C 2s, 35% H 1s"], [23.6, 15.9, 6, "90% Cl 3s"], [25.3, 24.0, 2, "40% C 2s, 24% P 3s"], [39.2, 56.2, 6, "98% Sc 3p"], [62.5, 32.2, 2, "98% Sc 3s", "DFT's"], [280.4, 435.5, 6, "99% C 1s", "DFT's"]], "BEB_cross_section_Å²": {"12 eV": 0.677, "15 eV": 4.25, "20 eV": 10.7, "30 eV": 19.5, "50 eV": 26.0, "70 eV": 27.0, "100 eV": 25.8, "200 eV": 19.9, "500 eV": 11.4, "1000 eV": 6.86}, "its_peak": {"eV": 68, "Å²": 27.0}, "BEB_rate_coefficient_for_Maxwellian_electrons_m³_per_s": {"kT = 2 eV": 5.9e-16, "kT = 3 eV": 5.4e-15, "kT = 5 eV": 3.7e-14, "kT = 10 eV": 1.9e-13}, "agreement": "Its first level, at 10.33 eV, is 2% above ωB97M-V's vertical ionisation energy. Its peak is 13% above that on Hartree–Fock's levels, and its rate at kT = 3 eV is 36% above theirs."}, "in_ωB97M-V": {"dipole_moment_D": 5.76, "mean_polarisability_Å³": 20.6}, "atoms_in_ωB97X-D3(BJ)_Å": "Sc 0.000 0.000 0.000; Cl 0.160 2.286 0.246; Cl -0.854 -0.876 -1.953; Cl 0.208 -1.356 1.852; C 3.657 0.249 0.574; P 2.492 -0.297 -0.703; C 2.941 0.632 -2.194; C 2.938 -2.019 -1.056; H 3.474 -0.328 1.492; H 3.476 1.311 0.791; H 4.700 0.110 0.252; H 2.749 1.700 -2.019; H 2.306 0.298 -3.027; H 4.000 0.484 -2.455; H 3.997 -2.109 -1.342; H 2.302 -2.392 -1.872; H 2.743 -2.628 -0.161", "run_times": ["ωB97X-D3(BJ) relaxations of a neutral species, with its vibrations, and its single points in four functionals and with spin–orbit coupling, and its ions at that structure, its Hartree–Fock orbitals and its dipole in small fields, in PySCF (17 atoms): 1,358 s on 8 vCPUs (AMD EPYC).", "ωB97X-D3(BJ) single points of a neutral and its cation, with the neutral's Hartree–Fock orbitals and G0W0 levels, in PySCF (17 atoms): 483 s on 8 vCPUs (AMD EPYC)."]}